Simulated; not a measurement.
{"formula": "C12H16OSe2", "space_group": "P-1", "property": "orbital make-up of the electronic states", "method": {"name": "r²SCAN+rVV10, with Löwdin's projections of the states", "program": "our DFT code", "known_error": "In our tests on 61 crystals, our DFT code and VASP agreed within 0.05 eV on a centre and 1 point on a share nine times in ten, but another choice of orbitals often changes a share by 10 to 60% of itself, and typically moves a centre by 0.1 eV, or by 0.3 for an early metal's d and 0.7 for a metal's p."}, "notes": ["Our DFT code projects the states on free atoms' orbitals, made orthogonal by Löwdin's method, and our own script averages over energy, so counts and shares are approximate.", "A shell's centre is the mean energy of the middle 80% of its filled states, over all its element's atoms, and its marks are the means around their 10% and 90% points. Its count includes its share of the bonds, so a formally empty shell has one too.", "Energies are from the valence-band top, and states are counted down to −12 eV. A shell may have gaps between its marks, so its centre is a mean and needn't be a level. Weight in a distant band can pull a mark far out, and the centre too.", "The shares of the highest filled and the lowest empty state are means over any states that are degenerate with them. Those within 0.3 eV can differ, since a flatter band nearby can outweigh that state.", "The rest of the states lies in shells that aren't named, such as most elements' outer s, or in no orbital, as between the atoms.", "These states are calculated without spin–orbit coupling, which would split Se 4p.", "The remaining notes are on the crystal's structure and ground state.", "In a crystal of molecules, the gap in r²SCAN+rVV10 was typically 35 to 45% narrower than by G₀W₀ in our tests."], "caution": "Some of these results are doubtful; see the notes after them.", "structure": {"cell": {"a": 7.84, "b": 7.897, "c": 9.859, "alpha": 107.34, "beta": 92.03, "gamma": 90.66}, "sites": [["C", "2i", 0.0134, 0.4446, 0.3139], ["C", "2i", 0.0144, 0.1443, 0.8935], ["C", "2i", 0.0888, 0.8982, 0.6121], ["C", "2i", 0.1564, 0.1823, 0.8101], ["C", "2i", 0.1867, 0.3684, 0.3251], ["C", "2i", 0.1899, 0.0664, 0.6749], ["C", "2i", 0.2577, 0.3358, 0.8651], ["C", "2i", 0.3212, 0.11, 0.5985], ["C", "2i", 0.3561, 0.9477, 0.1112], ["C", "2i", 0.366, 0.1362, 0.2077], ["C", "2i", 0.3882, 0.3777, 0.7878], ["C", "2i", 0.4193, 0.2649, 0.6532], ["H", "2i", 0.0001, 0.5646, 0.4024], ["H", "2i", -0.0014, 0.479, 0.2149], ["H", "2i", 0.0002, 0.0033, 0.8811], ["H", "2i", 0.0443, 0.0876, 0.3594], ["H", "2i", 0.0301, 0.2186, 1.0055], ["H", "2i", 0.0982, 0.852, 0.4969], ["H", "2i", 0.2079, 0.3396, 0.4268], ["H", "2i", 0.2324, 0.4254, 0.9694], ["H", "2i", 0.2839, 0.4687, 0.3216], ["H", "2i", 0.3085, 0.9402, 0.004], ["H", "2i", 0.3439, 0.0208, 0.4935], ["H", "2i", 0.4096, 0.1397, 0.3156], ["H", "2i", 0.4596, 0.2134, 0.1683], ["H", "2i", 0.4648, 0.4979, 0.833], ["H", "2i", 0.482, 0.889, 0.1048], ["H", "2i", 0.481, 0.7029, 0.4094], ["O", "2i", 0.203, 0.2124, 0.2102], ["Se", "2i", 0.1853, 0.7154, 0.6926], ["Se", "2i", 0.2076, 0.7897, 0.1785]], "relaxed_in": "r²SCAN+rVV10", "starting_structure": "a measured one from the Crystallography Open Database"}, "values": {"filled_shells": {"C 2p": {"electrons_per_atom": 2.9, "centre_eV": -5.38, "lower_mark_eV": -9.3, "upper_mark_eV": -2.1}, "H 1s": {"electrons_per_atom": 0.7, "centre_eV": -5.99, "lower_mark_eV": -10.2, "upper_mark_eV": -2.7}, "O 2p": {"electrons_per_atom": 4.3, "centre_eV": -4.37, "lower_mark_eV": -8.8, "upper_mark_eV": -1.4}, "Se 4p": {"electrons_per_atom": 4.0, "centre_eV": -1.96, "lower_mark_eV": -5.5, "upper_mark_eV": -0.2}}, "shares_within_0.3_eV_of_the_valence_band_top_percent": {"Se 4p": 87, "C 2p": 6, "H 1s": 5, "the rest": 2}, "shares_within_0.3_eV_of_the_conduction_band_bottom_percent": {"C 2p": 72, "Se 4p": 15, "H 1s": 2, "the rest": 10}, "shares_of_the_highest_filled_state_percent": {"Se 4p": 87, "C 2p": 8, "H 1s": 4, "the rest": 2}, "shares_of_the_lowest_empty_state_percent": {"C 2p": 68, "Se 4p": 18, "H 1s": 2, "the rest": 11}}, "ground_state": {"method": "r²SCAN+rVV10", "program": "our DFT code", "energy_above_hull_meV_per_atom": 160, "magnetic_order": "none"}, "notes_on_the_results": {"notes": ["What a shell has below the lowest energy that is counted, as in the 2s bands of N, O and F, is left out, so its count can be short. That limit may run through a band here, so the marks and centres of H 1s may depend on it."]}, "run_times": {"this_property": ["Our DFT code, r²SCAN+rVV10 single point with density of states (62 atoms, 48 k-points, 336-point k-mesh for the density of states): 1.8 min on 16 vCPUs (AMD EPYC)."]}}